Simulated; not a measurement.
{"formula": "LaPd4Bi", "space_group": "F-43m", "property": "Bader charges", "method": {"name": "r²SCAN, with Bader's analysis of the density", "program": "our DFT code", "known_error": "In our tests on over 100 crystals, our DFT code's and VASP's mean charges of an element differed by 0.01 e in the median, and by about 0.3 e at most, in perchlorates, where our DFT code's match a calculation with all the electrons."}, "notes": ["A Bader charge is not an oxidation state: in a salt it's usually smaller, and in an alloy it also counts how the atoms share the space.", "Our own script averages the atoms' charges, and gives any maximum of the density on a bond between two like atoms of a non-metal or metalloid to those atoms.", "Electrons between the atoms, as in an electride, count as an atom's unless the density has a maximum there.", "The values leave out spin–orbit coupling."], "caution": "The crystal's structure or ground state is in some doubt; see the notes after the results.", "values": {"mean_charges_e": {"La": 1.54, "Pd": -0.42, "Bi": 0.12}, "mean_basin_volumes_Å3": {"La": 20.0, "Pd": 18.1, "Bi": 24.6}}, "structure": {"cell": {"a": 7.766}, "sites": [["La", "4a", 0, 0, 0], ["Pd", "16e", 0.625, 0.625, 0.625], ["Bi", "4c", 0.25, 0.25, 0.25]], "relaxed_in": "r²SCAN", "starting_structure": "a calculated one from the Alexandria database"}, "ground_state": {"method": "r²SCAN", "program": "our DFT code", "energy_above_hull_meV_per_atom": 104, "magnetic_order": "ferromagnetic", "kind_of_order_is_decided_in_this_method": false}, "notes_on_the_results": {"notes": ["The remaining notes are on the crystal's structure and ground state.", "The magnetic order is undecided, since the lowest states are too close to rank with confidence. DFT often gives a metal weak moments that the real one lacks, so this one's may not be real.", "The moments vanish in a run with spin–orbit coupling, so the magnetic order that is given may exist only without it."]}, "run_times": {"this_property": ["Our DFT code, r²SCAN single point with Bader charges (6 atoms, 9×9×9 k-mesh, spin-polarised): 89 s on 4 vCPUs (Intel Xeon)."]}}